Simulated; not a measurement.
{"formula": "Nb3FeN", "space_group": "Cmcm", "property": "magnetocrystalline anisotropy and orbital moments", "method": {"name": "r²SCAN with spin–orbit coupling, in the projected form, by second variation, summed by tetrahedra", "program": "dft", "known_error": "On 20 ferromagnetic metals in our tests, given their measured structures and orders, it had the measured easy direction for 16 and the anisotropy constant within a factor of two for 10, but another order can reverse its sign. r²SCAN has no unique form for spins that can tilt. On 60 random magnets with small cells, in the DFT code but with smearing, older PAW data and coarser k-meshes, the spin–orbit part in its multicollinear form, which we trust less, differed from the projected form's by a median of 21%, and had the other sign for 6. In the projected form, second variation came within 10% of self-consistent runs for 56 of the 58 of those that had both."}, "notes": ["The anisotropy is for 0 K, and includes the dipolar energy. We haven't tested the orbital moments against measurements.", "An element's sites are numbered as they come in the structure.", "The remaining notes are on the crystal's structure and ground state.", "r²SCAN can give a metal moments that are too large, or that the real one lacks, and can choose the wrong order."], "caution": "Some of these results are doubtful; see the notes after them.", "structure": {"cell": {"a": 3.154, "b": 10.672, "c": 8.329}, "sites": [["Nb", "4c", 0, 0.0573, 0.25], ["Nb", "8f", 0, 0.3646, 0.0539], ["Fe", "4c", 0, 0.7437, 0.25], ["N", "4a", 0, 0, 0]], "relaxed_in": "r²SCAN", "starting_structure": "a calculated one from the Alexandria database"}, "values": {"anisotropy_constant_MJ_per_m3": 0.15, "anisotropy_energy_meV_per_magnetic_atom": 0.067, "easy_axis": "a", "hard_axis": "c", "direction_is_clear_of_the_k_point_error": true, "orbital_moments_μB": {"spins along a": {"Nb1": 0.0, "Nb2": -0.001, "Fe": 0.059}, "spins along b": {"Nb1": 0.002, "Nb2": -0.002, "Fe": 0.059}}}, "ground_state": {"method": "r²SCAN", "program": "dft", "energy_above_hull_meV_per_atom": 78, "magnetic_order": "antiferromagnetic"}, "notes_on_the_results": {"notes": ["In the calculated order, spins are parallel out to 4.46 Å, and opposed in all of the Fe–Fe pairs at 5.56 Å and in none at 6.31 Å. The real crystal's pattern can be another.", "Spin–orbit coupling is added to the collinear state by second variation. In r²SCAN the spin moments within atomic spheres are Nb1 ±0.11, Fe ±2.06 μB.", "The easiest direction is a. Spins along b cost 0.067 meV per magnetic atom more, and along c, the hardest, 0.360. The barrier between the first two is K = 0.152 MJ/m³, to within about 0.030 from the k-points and how they are summed.", "In meV per magnetic atom, the energy along b less that along a is made of +0.0071 from spin–orbit coupling in second variation with smearing, +0.0265 from removing the smearing and +0.0329 from the dipolar fields between the atoms (without a sample's shape). Half the change in each element's spin–orbit energy is Nb +0.0659, Fe −0.0639, N +0.0013. That splits what two elements cause together equally between them, and would add up to the first part if second order were exact. The shares leave out what removing the smearing adds, so they are at best a rough guide to which element causes the anisotropy.", "Orbital moments are means over a site's atoms, projected on orthogonalised (Löwdin) atomic orbitals, in second variation, and positive where parallel to the atom's spin.", "The elements' parts nearly cancel, so second variation may be far off a self-consistent result.", "The dipolar part is summed over the spin density of the run without spin–orbit coupling. It leaves out each atom's field on itself, taking an atom to be all the points that lie nearest to it. With touching spheres as the atoms, it would be +0.0320 meV per magnetic atom, in place of +0.0329.", "In its projected form, r²SCAN sees the spin density only along the direction that is being tested, so a tilt of the spins away from that direction has no exchange field.", "The finest k-mesh has 1,296 points. The directions' energies are summed on it by tetrahedra, which have no smearing but converge more slowly with the k-mesh. The density, the spin and orbital moments and the elements' shares have a Gaussian smearing of 0.1 eV. The PAW data and the cutoff, of 561 eV, are the defaults of the DFT code."]}, "run_times": {"this_property": ["r²SCAN single point (20 atoms, 162 k-points, spin-polarised): 46 s on 8 vCPUs (Intel Xeon).", "NumPy and SciPy, dipolar sum over the spin density: 11 s on 8 vCPUs (Intel Xeon).", "r²SCAN single point with force-theorem magnetic anisotropy, continued from the converged state (20 atoms, 162 k-points, 1,296-point k-mesh for the non-self-consistent bands, spin-polarised): 9.8 min on 8 vCPUs (Intel Xeon).", "Together these used 86 vCPU-minutes."]}}